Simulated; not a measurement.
{"formula": "Ca2SiO4", "space_group": "C2", "property": "orbital make-up of the electronic states", "method": {"name": "r²SCAN, with Löwdin's projections of the states", "program": "our DFT code", "known_error": "In our tests on 61 crystals, our DFT code and VASP agreed within 0.05 eV on a centre and 1 point on a share nine times in ten, but another choice of orbitals often changes a share by 10 to 60% of itself, and typically moves a centre by 0.1 eV, or by 0.3 for an early metal's d and 0.7 for a metal's p."}, "notes": ["Our DFT code projects the states on free atoms' orbitals, made orthogonal by Löwdin's method, and our own script averages over energy, so counts and shares are approximate.", "A shell's centre is the mean energy of the middle 80% of its filled states, over all its element's atoms, and its marks are the means around their 10% and 90% points. Its count includes its share of the bonds, so a formally empty shell has one too.", "What a shell has below the lowest energy that is counted, as in the 2s bands of N, O and F, is left out, so its count can be short.", "Energies are from the valence-band top, and states are counted down to −12 eV. A shell may have gaps between its marks, so its centre is a mean and needn't be a level. Weight in a distant band can pull a mark far out, and the centre too.", "The shares of the highest filled and the lowest empty state are means over any states that are degenerate with them. Those within 0.3 eV can differ, since a flatter band nearby can outweigh that state.", "The empty d shell of Ca is projected on for the shares, and not for the counts.", "The d shell of Ca is wide enough to take in part of the neighbours' states, so its weight in the filled states can be too high.", "The remaining notes are on the crystal's structure and ground state.", "The gap in r²SCAN is typically 20 to 30% too narrow, by our tests."], "caution": "Some of these results are doubtful; see the notes after them.", "structure": {"cell": {"a": 10.011, "b": 5.219, "c": 6.976, "beta": 93.97}, "sites": [["Ca", "2a", 0, 0, 0], ["Ca", "2b", 0, 0.0497, 0.5], ["Ca", "4c", 0.161, 0.4916, 0.1952], ["Si", "4c", 0.1695, 0.5142, 0.712], ["O", "4c", 0.0841, 0.3521, 0.8623], ["O", "4c", 0.1279, 0.8147, 0.7477], ["O", "4c", 0.1389, 0.409, 0.4973], ["O", "4c", 0.17, 0.971, 0.2242]], "relaxed_in": "r²SCAN", "starting_structure": "a calculated one from the Alexandria database"}, "values": {"filled_shells": {"Si 3p": {"electrons_per_atom": 0.9, "centre_eV": -3.74, "lower_mark_eV": -4.2, "upper_mark_eV": -2.4}, "O 2p": {"electrons_per_atom": 5.3, "centre_eV": -2.2, "lower_mark_eV": -4.5, "upper_mark_eV": -0.5}}, "shares_within_0.3_eV_of_the_valence_band_top_percent": {"O 2p": 95, "Ca 3d": 2, "Si 3p": 1, "the rest": 2}, "shares_within_0.3_eV_of_the_conduction_band_bottom_percent": {"Ca 3d": 8, "O 2p": 3, "the rest": 88}, "shares_of_the_highest_filled_state_percent": {"O 2p": 96, "Ca 3d": 2, "Si 3p": 1, "the rest": 1}, "shares_of_the_lowest_empty_state_percent": {"Ca 3d": 6, "O 2p": 1, "the rest": 93}}, "ground_state": {"method": "r²SCAN", "program": "our DFT code", "energy_above_hull_meV_per_atom": 83, "magnetic_order": "none"}, "notes_on_the_results": {"notes": ["The rest of the states lies in shells that aren't named, such as most elements' outer s, or in no orbital, as between the atoms. At the conduction-band bottom it is so large that the named shells are a poor description. Most metals' empty p shells aren't projected on, so their neighbours' counts and shares take in part of that weight.", "The remaining notes are on the crystal's structure and ground state.", "The crystal lies 83 meV per atom above another structure of this formula, a measured one (COD 9014595) in space group Pnma."]}, "run_times": {"this_property": ["Our DFT code, r²SCAN single point with density of states, 2 runs (14 atoms, 144 k-points, 1,152-point k-mesh for the density of states): 28 to 30 s each on 16 vCPUs (AMD EPYC).", "Of these, the runs added for the analysis of the shells (methods run: r²SCAN) used 7.5 vCPU-minutes.", "Of these, the runs added for the analysis of the band edges (methods run: r²SCAN) used 8.0 vCPU-minutes.", "A calculation may also rest on runs that weren't added for it."]}}